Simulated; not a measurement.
{"formula": "SnGeS3", "space_group": "P2_1/c", "property": "dielectric response", "method": {"name": "r²SCAN perturbation theory for the field, and r²SCAN+rVV10 finite displacements for the vibrations, at 0 K", "program": "dft", "known_error": "In our tests against measurements, in r²SCAN, electronic permittivities of main-group and closed-shell compounds were typically 4% too high (65 crystals), and static ones from 20 to 40 were 16% off (20, mostly measured at room temperature)."}, "notes": ["The indices and the reflectance, at normal incidence, hold well below the gap and above the vibrations, and the polarisability is by Clausius and Mossotti's relation. A single permittivity is a mean over directions, and the single index and the reflectance follow from the mean electronic permittivity. The principal indices are listed lowest first, and the birefringence is their spread.", "Tensors have x along a and y in the plane of a and b, and a Born tensor is that of the atom at its site's listed position, with a row for each direction of the field. An element's sites are numbered in the structure's order.", "The listed frequencies are harmonic, at Γ and transverse, with each degenerate set given once. Stability away from Γ wasn't calculated.", "The values leave out spin–orbit coupling.", "The remaining notes are on the crystal's structure and ground state.", "The gap in r²SCAN+rVV10 is typically 20 to 30% too narrow, by our tests."], "caution": "The crystal's structure or ground state is in some doubt; see the notes after the results.", "structure": {"cell": {"a": 7.312, "b": 10.14, "c": 6.849, "beta": 105.2}, "sites": [["Sn", "4e", 0.1234, 0.0802, 0.2743], ["Ge", "4e", 0.3177, 0.7093, 0.4966], ["S", "4e", 0.0529, 0.6769, 0.9196], ["S", "4e", 0.2225, 0.5054, 0.415], ["S", "4e", 0.4907, 0.2159, 0.6873]], "relaxed_in": "r²SCAN+rVV10", "starting_structure": "a measured one from the Crystallography Open Database"}, "values": {"static_permittivity": 27.3, "electronic_permittivity": 7.18, "ionic_permittivity": 20.1, "refractive_index": 2.68, "principal_refractive_indices": [2.531, 2.741, 2.759], "birefringence": 0.228, "reflectance_below_the_gap": 0.208, "electronic_polarisability_Å3_per_formula_unit": 19.7, "static_permittivity_tensor": [[11.2, 0, -3.9], [0, 53.5, 0], [-3.9, 0, 17.1]], "electronic_permittivity_tensor": [[6.49, 0, -0.3], [0, 7.61, 0], [-0.3, 0, 7.43]], "born_charges_e": [{"site": "Sn", "mean": 3.44, "tensor": [[2.77, -0.13, -0.62], [-0.74, 4.12, -0.05], [-0.45, -0.08, 3.42]]}, {"site": "Ge", "mean": 2.79, "tensor": [[2.77, 0.67, 0.16], [-0.12, 2.63, 0.09], [-0.18, -0.27, 2.99]]}, {"site": "S1", "mean": -2.44, "tensor": [[-1.92, -0.38, 0.16], [-0.04, -3.67, 0.4], [0.45, 0.27, -1.72]]}, {"site": "S2", "mean": -2.09, "tensor": [[-1.91, -0.39, 0.05], [-0.29, -2.25, 0.55], [-0.19, 0.55, -2.11]]}, {"site": "S3", "mean": -1.7, "tensor": [[-1.71, 0.08, 0.26], [0.23, -0.83, 0.35], [0.38, 0.44, -2.58]]}], "infrared_active_frequencies_cm-1": [42, 61, 62, 63, 75, 107, 108, 130, 134, 135, 153, 153, 162, 189, 193, 221, 229, 255, 258, 342, 350, 358, 370, 381, 401, 402, 417], "permittivity_that_each_adds": [6.72, 1.71, 4.17, 2.27, 0.12, 0.87, 0.11, 0.01, 0.17, 0.21, 1.26, 0.47, 0.07, 0.37, 0.25, 0.11, 0.0, 0.01, 0.34, 0.34, 0.02, 0.03, 0.06, 0.22, 0.0, 0.0, 0.2], "other_optical_frequencies_cm-1": [33, 50, 53, 68, 71, 74, 81, 83, 89, 108, 112, 132, 142, 147, 162, 179, 186, 195, 221, 231, 258, 259, 341, 351, 363, 366, 384, 391, 413, 423], "highest_polar_longitudinal_frequency_cm-1": 439}, "measured": ["Measured: highest zone-centre phonon 432 cm⁻¹ (single crystal, 4.2 K, unpolarised Raman scattering)."], "ground_state": {"method": "r²SCAN+rVV10", "program": "dft", "energy_above_hull_meV_per_atom": 0, "magnetic_order": "none"}, "notes_on_the_results": {"notes": ["Light that passes straight through the layers has indices of 2.741 and 2.759, which differ by 0.018.", "For a field straight across the layers the static permittivity is 9.62. Of the 20.1 that the ions add to the mean permittivity, 6.72 comes from the vibration at 42 cm⁻¹ (kinetic energy 80% Sn and 12% S), 4.17 from that at 62 cm⁻¹ (71% Sn and 27% S) and 2.27 from that at 63 cm⁻¹ (64% Sn and 27% S). The polar vibrations' mean frequency, weighted by what each adds and taken over inverse squares, is 57 cm⁻¹.", "The lowest optical vibration's kinetic energy is 87% Sn, and the highest one's 63% S and 37% Ge.", "The structure's symmetry forbids piezoelectricity.", "The remaining notes are on the crystal's structure and ground state.", "Learned potentials relaxed some other structures of this formula and put them higher, and DFT didn't calculate them, so one may still be lower."]}, "run_times": {"this_property": ["r²SCAN+rVV10 finite-difference Γ-point phonons with their ground state (20 atoms, 32 k-points): 2.9 min on 16 vCPUs (AMD EPYC).", "r²SCAN DFPT permittivity and Born charges with their ground state (20 atoms, 32 k-points, further k-points of its own for the field's response): 51 s on 16 vCPUs (AMD EPYC).", "Together these used 60 vCPU-minutes."]}}